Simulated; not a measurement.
{"formula": "Sc2MgTi", "space_group": "P4/mmm", "property": "relaxed structure and formation energy", "method": {"name": "r²SCAN", "program": "dft", "known_error": "On alloys and other crystals with few anions or none in our tests, it missed measured formation enthalpies by 0.05 eV per atom and volumes by 1.5% on average. Its competing phases and elements may have used any of our builds. Put on one zero, their energies agreed within 0.13 meV per atom in nine of ten, but about one magnetic run in fifty ended in another state."}, "notes": ["A learned potential took the relaxation's first steps, and DFT finished it. No distortion of lower symmetry was looked for, except any that an order of spins or orbitals brings, so the crystal may be unstable against one.", "The hull is built from a list of measured and predicted phases of these elements, in the same method. Most of those were relaxed by a learned potential and then loosely by DFT, which in a few left the potential's cell as it was.", "In our tests the cohesive energies of 22 transition metals missed by 0.4 eV per atom on average, and a compound carries its elements' errors in proportion.", "The states at the Fermi level are averaged over about 0.1 eV.", "The formation energy is relative to hcp Sc (ferromagnetic in r²SCAN, unlike the real metal; the moments lower that metal by about 40 meV per Sc atom), hcp Mg and ω-Ti (lower in r²SCAN than its usual form).", "Our list of phases has no other structure of this formula, so none was compared."], "caution": "Some of these results are doubtful; see the notes after them.", "structure": {"cell": {"a": 3.258, "c": 8.449}, "sites": [["Sc", "2g", 0, 0, 0.2688], ["Mg", "1c", 0.5, 0.5, 0], ["Ti", "1d", 0.5, 0.5, 0.5]], "relaxed_in": "r²SCAN", "before_relaxation": {"source": "a calculated one from the Alexandria database", "space_group": "P4/mmm", "cell": {"a": 3.181, "c": 8.683}, "sites": [["Sc", "2g", 0, 0, 0.2686], ["Mg", "1c", 0.5, 0.5, 0], ["Ti", "1d", 0.5, 0.5, 0.5]]}}, "values": {"formation_energy_eV_per_atom": -0.006, "energy_above_hull_meV_per_atom": 15, "cohesive_energy_eV_per_atom": 3.62, "band_gap_eV": 0.0, "states_at_fermi_level_per_eV_per_atom": 0.33, "unenhanced_sommerfeld_coefficient_mJ_per_K2_per_mol_of_atoms": 0.77, "density_g_per_cm3": 3.0, "volume_Å3_per_atom": 22.42, "magnetic_order": "antiferromagnetic", "kind_of_order_is_decided_in_this_method": true, "net_moment_μB_per_formula_unit": 0.0, "dimensions_of_bonding": 3, "is_polar": false, "nearest_neighbours_Å": {"Sc–Ti": 3.02, "Sc–Mg": 3.23}, "neighbours": {"Sc": "4 Ti at 3.02 Å, 4 Mg at 3.23 Å and 4 Sc at 3.26 Å [cuboctahedron]", "Mg": "8 Sc at 3.23 Å and 4 Mg at 3.26 Å [cuboctahedron]", "Ti": "8 Sc at 3.02 Å and 4 Ti at 3.26 Å [cuboctahedron]"}, "lowest_mixture_of_other_formulas": [{"formula": "Sc4Mg3", "space_group": "I4/mmm", "share_of_atoms": 0.583, "formation_energy_eV_per_atom": -0.036, "structure_is_from": "Alexandria"}, {"formula": "Ti", "share_of_atoms": 0.25}, {"formula": "Sc", "share_of_atoms": 0.167}], "energy_above_that_mixture_meV_per_atom": 15}, "notes_on_the_results": {"notes": ["Only some starts reach its moments, and DFT often gives such a metal moments that the real one lacks, so this one's may not be real."]}, "run_times": {"relaxation_and_ground_state": ["The learned potential PET-MAD, first guess at the structure, which DFT may not use (4 atoms): 12 s on 4 vCPUs (AMD EPYC).", "r²SCAN single point, 19 runs: from 8 s (4 atoms, 486 k-points, light settings) to 23 s (8 atoms, 486 k-points, spin-polarised) on 4 vCPUs (AMD EPYC), summing to 4.6 min.", "r²SCAN relaxation, 3 runs (4 atoms): from 14 s (392 k-points, 6 steps) to 20 s (384 k-points, spin-polarised, 5 steps) on 4 vCPUs (AMD EPYC), summing to 51 s.", "r²SCAN relaxation, 2 runs: 7 s (4 atoms, 2,420 k-points, 4 steps) and 18 s (8 atoms, 192 k-points, spin-polarised, 6 steps) on 16 vCPUs (AMD EPYC).", "r²SCAN single point with band energies (8 atoms, 486 k-points, bands at 126 k-points, spin-polarised): 15 s on 16 vCPUs (AMD EPYC).", "Together these used 33 vCPU-minutes."]}}